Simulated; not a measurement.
{"formula": "Mn3V2Si3O12", "space_group": "P-1", "property": "orbital make-up of the electronic states", "method": {"name": "r²SCAN+U (U = 1.7 eV on Mn and 1 eV on V), with Löwdin's projections of the states", "program": "our DFT code", "known_error": "In our tests on eleven compounds of Cr to Ni, VASP's U, which acts on other orbitals than our DFT code's, gave the d states 1 to 9 points more of the valence edge, in one made the lowest empty state another band's, and moved the d states' centre up by up to 0.4 eV and the anion's p down by up to 0.6 in the five where those were compared, while another choice of orbitals often changes a share by 10 to 60% of itself."}, "notes": ["Our DFT code projects the states on free atoms' orbitals, made orthogonal by Löwdin's method, and our own script averages over energy, so counts and shares are approximate.", "A shell's centre is the mean energy of the middle 80% of its filled states, over all its element's atoms, and its marks are the means around their 10% and 90% points. Its count includes its share of the bonds, so a formally empty shell has one too.", "What a shell has below the lowest energy that is counted, as in the 2s bands of N, O and F, is left out, so its count can be short.", "Energies are from the valence-band top, and states are counted down to −12 eV. A shell may have gaps between its marks, so its centre is a mean and needn't be a level. Weight in a distant band can pull a mark far out, and the centre too.", "The U lowers the filled states of the shell that it acts on and raises the empty ones, so these figures depend on its size.", "The shares of the highest filled and the lowest empty state are means over any states that are degenerate with them. Those within 0.3 eV can differ, since a flatter band nearby can outweigh that state.", "The rest of the states lies in shells that aren't named, such as most elements' outer s, or in no orbital, as between the atoms. Most metals' empty p shells aren't projected on, so their neighbours' counts and shares take in part of that weight.", "The remaining notes are on the crystal's structure and ground state.", "In our tests on oxides, the gap in r²SCAN with a U missed measured ones by 0.5 eV on average, and was about as often too wide as too narrow.", "r²SCAN+U can choose the wrong magnetic order, or give one to a crystal that really has none.", "With a U, an order of the d orbitals can distort a crystal far more than it really does."], "caution": "The crystal's structure or ground state is in some doubt; see the notes after the results.", "structure": {"cell": {"a": 10.243, "b": 10.262, "c": 10.265, "alpha": 109.62, "beta": 109.26, "gamma": 109.45}, "sites": [["Mn", "2i", 0.1242, 0.374, 0.247], ["Mn", "2i", 0.1272, 0.7504, 0.3731], ["Mn", "2i", 0.2496, 0.6283, 0.8714], ["Mn", "2i", 0.2512, 0.1251, 0.3751], ["Mn", "2i", 0.3722, 0.1276, 0.7509], ["Mn", "2i", 0.3749, 0.2517, 0.1254], ["V", "1a", 0, 0, 0], ["V", "1b", 0, 0, 0.5], ["V", "1c", 0, 0.5, 0], ["V", "1d", 0.5, 0, 0], ["V", "1e", 0.5, 0.5, 0], ["V", "1f", 0.5, 0, 0.5], ["V", "1g", 0, 0.5, 0.5], ["V", "1h", 0.5, 0.5, 0.5], ["Si", "2i", 0.1254, 0.2501, 0.8752], ["Si", "2i", 0.126, 0.8753, 0.7509], ["Si", "2i", 0.2492, 0.8749, 0.1249], ["Si", "2i", 0.2497, 0.3748, 0.625], ["Si", "2i", 0.3748, 0.625, 0.2501], ["Si", "2i", 0.3749, 0.7491, 0.6246], ["O", "2i", 0.0145, 0.8941, 0.3073], ["O", "2i", 0.0147, 0.1189, 0.2078], ["O", "2i", 0.0879, 0.3946, 0.8793], ["O", "2i", 0.0887, 0.6944, 0.7119], ["O", "2i", 0.1051, 0.6924, 0.9855], ["O", "2i", 0.1059, 0.4134, 0.6205], ["O", "2i", 0.1205, 0.211, 0.0161], ["O", "2i", 0.1231, 0.9122, 0.6071], ["O", "2i", 0.1926, 0.6046, 0.4853], ["O", "2i", 0.1944, 0.5902, 0.2113], ["O", "2i", 0.2074, 0.0149, 0.1188], ["O", "2i", 0.2073, 0.1925, 0.5866], ["O", "2i", 0.2891, 0.9127, 0.3057], ["O", "2i", 0.2925, 0.38, 0.4856], ["O", "2i", 0.3057, 0.2882, 0.9098], ["O", "2i", 0.3082, 0.015, 0.8964], ["O", "2i", 0.3795, 0.4843, 0.2897], ["O", "2i", 0.38, 0.8932, 0.5865], ["O", "2i", 0.3939, 0.5135, 0.8073], ["O", "2i", 0.3937, 0.8794, 0.0869], ["O", "2i", 0.4112, 0.7883, 0.805], ["O", "2i", 0.4133, 0.6211, 0.1061], ["O", "2i", 0.4845, 0.1924, 0.6053], ["O", "2i", 0.4845, 0.2921, 0.3809]], "relaxed_in": "r²SCAN+U (U = 1.7 eV on Mn and 1 eV on V)", "starting_structure": "a calculated one from the Materials Project"}, "values": {"filled_shells": {"Mn 3d": {"electrons_per_atom": 5.2, "centre_eV": -3.37, "lower_mark_eV": -5.6, "upper_mark_eV": -1.8}, "V 3d": {"electrons_per_atom": 3.1, "centre_eV": -2.52, "lower_mark_eV": -6.8, "upper_mark_eV": -0.2}, "Si 3p": {"electrons_per_atom": 0.9, "centre_eV": -6.4, "lower_mark_eV": -7.4, "upper_mark_eV": -3.8}, "O 2p": {"electrons_per_atom": 5.2, "centre_eV": -4.85, "lower_mark_eV": -7.5, "upper_mark_eV": -2.5}}, "shares_within_0.3_eV_of_the_valence_band_top_percent": {"V 3d": 70, "O 2p": 25, "Mn 3d": 2, "Si 3p": 1, "the rest": 2}, "shares_within_0.3_eV_of_the_conduction_band_bottom_percent": {"V 3d": 86, "O 2p": 10, "Si 3p": 1, "the rest": 2}, "shares_of_the_highest_filled_state_percent": {"V 3d": 64, "O 2p": 31, "Mn 3d": 3, "the rest": 2}, "shares_of_the_lowest_empty_state_percent": {"V 3d": 90, "O 2p": 6, "Si 3p": 1, "the rest": 3}, "other_spins_edge_below_the_valence_band_top_eV": 2.36, "other_spins_edge_above_the_conduction_band_bottom_eV": 1.28, "top_and_bottom_have_opposite_spins": false}, "ground_state": {"method": "r²SCAN+U", "program": "our DFT code", "energy_above_hull_meV_per_atom": 14, "magnetic_order": "ferromagnetic", "kind_of_order_is_decided_in_this_method": false}, "notes_on_the_results": {"notes": ["The remaining notes are on the crystal's structure and ground state.", "The crystal's structure is within 0.1 Å of space group Ia-3d.", "The crystal's relaxation began in space group Ia-3d with 80 atoms in the primitive cell, and didn't keep that symmetry.", "The magnetic order is undecided, since the lowest states are too close to rank with confidence.", "The electrons with a U may settle in several states, and this is the lowest that a search found in this cell."]}, "run_times": {"this_property": ["Our DFT code, r²SCAN+U single point with density of states (80 atoms, 3×3×3 k-mesh, 7×7×7 k-mesh for the density of states, spin-polarised): 32 min on 16 vCPUs (AMD EPYC)."]}}